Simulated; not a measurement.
{"formula": "Sn4As3", "space_group": "R-3m", "property": "the optical frequencies, with the atoms that move in each", "method": {"name": "lattice dynamics at Γ, starting from the crystal as relaxed in HSE06", "program": "our DFT code", "run_in": "HSE06", "as_run": ["Our DFT code calculated the vibrations at Γ from displacements in HSE06, for the relaxed crystal. No second code here has checked a metal's vibrations in a hybrid."], "in_general": "The harmonic frequencies at the zone centre of the primitive cell are calculated in the ground state's own method and magnetic order, for a metal or an insulator. They leave out the longitudinal shift, anharmonicity and the rest of the zone, so they can't show that a crystal is stable. Against 15 or more crystals' measurements, r²SCAN's and HSE06's highest frequency was typically 2 or 3% off, more if soft. Our DFT code gives the force constants, or VASP the forces on displaced atoms, from which our own scripts take them. The scripts impose the crystal's symmetry and the acoustic sum rule, and find the modes."}, "notes": ["Our DFT code calculated the vibrations at Γ from displacements in HSE06, for the relaxed crystal. No second code here has checked a metal's vibrations in a hybrid."], "values": {"lowest_optical_vibration_at_Γ_in_cm⁻¹": 35, "highest_vibration_at_Γ_without_the_longitudinal_shift_in_cm⁻¹": 175}, "structure": {"cell": {"a": 4.092, "c": 37.061}, "sites": [["Sn", "6c", 0, 0, 0.1343], ["Sn", "6c", 0, 0, 0.2898], ["As", "3a", 0, 0, 0], ["As", "6c", 0, 0, 0.4304]], "relaxed_in": "HSE06", "starting_structure": "a calculated one from the Materials Project"}, "notes_on_the_results": {"notes": ["Optical vibrations at Γ in cm⁻¹, each with the element that has the largest share of its kinetic energy: 35 (×2, 79% Sn), 49 (×2, 69% Sn), 61 (70% Sn), 76 (60% Sn), 79 (×2, 96% Sn), 117 (×2, 80% As), 117 (76% As), 134 (92% Sn), 158 (×2, 65% As), 165 (×2, 67% As), 173 (52% As), 175 (62% As).", "Each element's frequency in cm⁻¹, if one of its atoms moved in every primitive cell, all in step, with the other atoms held, as a root mean square over sites and directions: Sn 96 and As 126. The root mean square of all the frequencies at Γ, with the three acoustic ones as zero, is 110 cm⁻¹."]}, "run_times": {"this_calculation": ["Our DFT code, HSE06 finite-difference Γ-point phonons with their ground state (7 atoms, 675 k-points): 55 min on 32 vCPUs (Intel Xeon)."]}}